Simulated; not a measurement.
{"formula": "Sr2BeZrS5", "space_group": "Cmc2_1", "property": "orbital make-up of the electronic states", "method": {"name": "r²SCAN, with Löwdin's projections of the states", "program": "our DFT code", "known_error": "In our tests on 61 crystals, our DFT code and VASP agreed within 0.05 eV on a centre and 1 point on a share nine times in ten, but another choice of orbitals often changes a share by 10 to 60% of itself, and typically moves a centre by 0.1 eV, or by 0.3 for an early metal's d and 0.7 for a metal's p."}, "notes": ["Our DFT code projects the states on free atoms' orbitals, made orthogonal by Löwdin's method, and our own script averages over energy, so counts and shares are approximate.", "A shell's centre is the mean energy of the middle 80% of its filled states, over all its element's atoms, and its marks are the means around their 10% and 90% points. Its count includes its share of the bonds, so a formally empty shell has one too.", "Energies are from the valence-band top, and states are counted down to −17 eV. A shell may have gaps between its marks, so its centre is a mean and needn't be a level. Weight in a distant band can pull a mark far out, and the centre too.", "The shares of the highest filled and the lowest empty state are means over any states that are degenerate with them. Those within 0.3 eV can differ, since a flatter band nearby can outweigh that state.", "The rest of the states lies in shells that aren't named, such as most elements' outer s, or in no orbital, as between the atoms. Most metals' empty p shells aren't projected on, so their neighbours' counts and shares take in part of that weight.", "The empty d shell of Sr is projected on for the shares, and not for the counts.", "The d shell of Sr is wide enough to take in part of the neighbours' states, so its weight in the filled states can be too high.", "The remaining notes are on the crystal's structure and ground state.", "The gap in r²SCAN is typically 20 to 30% too narrow, by our tests."], "structure": {"cell": {"a": 3.84, "b": 16.953, "c": 12.292}, "sites": [["Sr", "4a", 0, 0.1132, 0], ["Sr", "4a", 0, 0.1197, 0.3543], ["Be", "4a", 0, 0.4376, 0.2608], ["Zr", "4a", 0, 0.1982, 0.6607], ["S", "4a", 0, 0.0473, 0.6699], ["S", "4a", 0, 0.2979, 0.02], ["S", "4a", 0, 0.311, 0.3059], ["S", "4a", 0, 0.3458, 0.6754], ["S", "4a", 0, 0.4967, 0.405]], "relaxed_in": "r²SCAN", "starting_structure": "a calculated one from the Alexandria database"}, "values": {"filled_shells": {"Zr 4d": {"electrons_per_atom": 2.5, "centre_eV": null, "lower_mark_eV": null, "upper_mark_eV": -1.6}, "S 3p": {"electrons_per_atom": 5.0, "centre_eV": -2.02, "lower_mark_eV": -3.8, "upper_mark_eV": -0.6}}, "shares_within_0.3_eV_of_the_valence_band_top_percent": {"S 3p": 93, "Sr 4d": 4, "Zr 4d": 1, "the rest": 2}, "shares_within_0.3_eV_of_the_conduction_band_bottom_percent": {"Zr 4d": 70, "S 3p": 12, "Sr 4d": 9, "the rest": 9}, "shares_of_the_highest_filled_state_percent": {"S 3p": 96, "Sr 4d": 1, "Zr 4d": 1, "the rest": 2}, "shares_of_the_lowest_empty_state_percent": {"Zr 4d": 68, "Sr 4d": 14, "S 3p": 9, "the rest": 9}}, "ground_state": {"method": "r²SCAN", "program": "our DFT code", "energy_above_hull_meV_per_atom": 40, "magnetic_order": "none"}, "notes_on_the_results": {"notes": ["Part of Zr 4d lies far down, among the s bands, which pull its lower mark down to −10.0 eV, and can pull its centre too, which comes out at −3.42 eV, so neither is given as a value."]}, "run_times": {"this_property": ["Our DFT code, r²SCAN single point with density of states, 2 runs (18 atoms, 147 k-points, 1,125-point k-mesh for the density of states): 2.9 to 4.9 min each on 16 vCPUs (Intel Xeon).", "Of these, the runs added for the analysis of the shells (methods run: r²SCAN) used 78 vCPU-minutes.", "Of these, the runs added for the analysis of the band edges (methods run: r²SCAN) used 46 vCPU-minutes.", "A calculation may also rest on runs that weren't added for it."]}}